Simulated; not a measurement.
{"formula": "Pt5AlGe", "space_group": "P4/mmm", "property": "Bader charges", "method": {"name": "r²SCAN, with Bader's analysis of the density", "program": "our DFT code", "known_error": "In our tests on over 100 crystals, our DFT code's and VASP's mean charges of an element differed by 0.01 e in the median, and by about 0.3 e at most, in perchlorates, where our DFT code's match a calculation with all the electrons."}, "notes": ["Sites are numbered by element in the order of the structure's list, and are given only where an element's atoms differ by 0.05 e or more.", "A Bader charge is not an oxidation state: in a salt it's usually smaller, and in an alloy it also counts how the atoms share the space.", "Our own script averages the atoms' charges, and gives any maximum of the density on a bond between two like atoms of a non-metal or metalloid to those atoms.", "Electrons between the atoms, as in an electride, count as an atom's unless the density has a maximum there.", "The values leave out spin–orbit coupling."], "structure": {"cell": {"a": 3.928, "c": 7.048}, "sites": [["Pt", "1a", 0, 0, 0], ["Pt", "4i", 0, 0.5, 0.2743], ["Al", "1c", 0.5, 0.5, 0], ["Ge", "1b", 0, 0, 0.5]], "relaxed_in": "r²SCAN", "starting_structure": "a calculated one from the Open Quantum Materials Database"}, "values": {"mean_charges_e": {"Pt": -0.59, "Al": 2.21, "Ge": 0.76}, "charges_of_unlike_sites_e": {"Pt1": -0.67, "Pt2": -0.57}, "mean_basin_volumes_Å3": {"Pt": 18.5, "Al": 5.1, "Ge": 11.3}}, "ground_state": {"method": "r²SCAN", "program": "our DFT code", "energy_above_hull_meV_per_atom": 3, "magnetic_order": "none"}, "run_times": {"this_property": ["Our DFT code, r²SCAN single point with Bader charges (7 atoms, 810 k-points): 19 s on 4 vCPUs (AMD EPYC)."]}}